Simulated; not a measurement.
{"formula": "Y2ScAg2", "space_group": "P4/mbm", "property": "relaxed structure and formation energy", "method": {"name": "r²SCAN", "program": "dft", "known_error": "On alloys and other crystals with few anions or none in our tests, it missed measured formation enthalpies by 0.05 eV per atom and volumes by 1.5% on average. Its competing phases and elements may have used any of our builds. Put on one zero, their energies agreed within 0.13 meV per atom in nine of ten, but about one magnetic run in fifty ended in another state."}, "notes": ["A learned potential took the relaxation's first steps, and DFT finished it. No distortion of lower symmetry was looked for, except any that an order of spins or orbitals brings, so the crystal may be unstable against one.", "The hull is built from a list of measured and predicted phases of these elements, in the same method. Most of those were relaxed by a learned potential and then loosely by DFT, which in a few left the potential's cell as it was.", "In our tests the cohesive energies of 22 transition metals missed by 0.4 eV per atom on average, and a compound carries its elements' errors in proportion.", "The states at the Fermi level are averaged over about 0.1 eV.", "The formation energy is relative to hcp Y (ferromagnetic in r²SCAN, unlike the real metal; the moments lower that metal by about 40 meV per Y atom), hcp Sc (ferromagnetic in r²SCAN, unlike the real metal; the moments lower that metal by about 40 meV per Sc atom) and fcc Ag.", "Our list of phases has no other structure of this formula, so none was compared.", "r²SCAN can give a metal moments that are too large, or that the real one lacks, and can choose the wrong order."], "caution": "Some of these results are doubtful; see the notes after them.", "structure": {"cell": {"a": 8.105, "c": 3.791}, "sites": [["Y", "4g", 0.168, 0.668, 0], ["Sc", "2b", 0, 0, 0.5], ["Ag", "4h", 0.3713, 0.8713, 0.5]], "relaxed_in": "r²SCAN", "before_relaxation": {"source": "a calculated one from the Alexandria database", "space_group": "P4/mbm", "cell": {"a": 8.232, "c": 3.689}, "sites": [["Y", "4g", 0.1707, 0.6707, 0], ["Sc", "2b", 0, 0, 0.5], ["Ag", "4h", 0.3728, 0.8728, 0.5]]}}, "values": {"formation_energy_eV_per_atom": -0.196, "energy_above_hull_meV_per_atom": 62, "cohesive_energy_eV_per_atom": 3.8, "band_gap_eV": 0.0, "states_at_fermi_level_per_eV_per_atom": 0.97, "unenhanced_sommerfeld_coefficient_mJ_per_K2_per_mol_of_atoms": 2.28, "density_g_per_cm3": 5.85, "volume_Å3_per_atom": 24.91, "magnetic_order": "ferromagnetic", "kind_of_order_is_decided_in_this_method": false, "net_moment_μB_per_formula_unit": 1.78, "dimensions_of_bonding": 3, "is_polar": false, "nearest_neighbours_Å": {"Ag–Ag": 2.95, "Y–Ag": 3.0, "Sc–Ag": 3.19}, "neighbours": {"Y": "6 Ag (2 at 3.00 and 4 at 3.08 Å) and 4 Sc at 3.56 Å", "Sc": "4 Ag at 3.19 Å, 8 Y at 3.56 Å and 2 Sc at 3.79 Å", "Ag": "1 Ag at 2.95 Å, 6 Y (2 at 3.00 and 4 at 3.08 Å) and 2 Sc at 3.19 Å"}, "shortest_distances_of_other_pairs_Å": {"Y–Y": 3.79}, "lowest_mixture_of_other_formulas": [{"formula": "YAg", "space_group": "Pm-3m", "share_of_atoms": 0.8, "formation_energy_eV_per_atom": -0.323, "structure_is_from": "the Materials Project"}, {"formula": "Sc", "share_of_atoms": 0.2}], "energy_above_that_mixture_meV_per_atom": 62}, "notes_on_the_results": {"notes": ["The magnetic order is undecided, since the lowest states are too close to rank with confidence."]}, "run_times": {"relaxation_and_ground_state": ["The learned potential PET-MAD, first guess at the structure, which DFT may not use (10 atoms): 13 s on 4 vCPUs (AMD EPYC).", "r²SCAN single point, 8 runs: from 9 s (10 atoms, 126 k-points, light settings) to 39 s (20 atoms, 16 k-points, spin-polarised) on 4 vCPUs (AMD EPYC), summing to 2.9 min.", "r²SCAN single point, 6 runs (spin-polarised): from 15 s (10 atoms, 350 k-points) to 4.0 min (40 atoms, 112 k-points) on 16 vCPUs (AMD EPYC), summing to 7.4 min.", "r²SCAN relaxation, 4 runs (spin-polarised): from 29 s (10 atoms, 160 k-points, 6 steps) to 3.2 min (40 atoms, 40 k-points, 6 steps) on 16 vCPUs (AMD EPYC), summing to 6.8 min.", "r²SCAN single point, 3 runs (20 atoms, spin-polarised, light settings): from 25 s (72 k-points) to 1.9 min (90 k-points) on 16 vCPUs (AMD EPYC), summing to 3.1 min.", "r²SCAN single point with band energies (10 atoms, 448 k-points, bands at 109 k-points, spin-polarised): 29 s on 16 vCPUs (AMD EPYC).", "Together these used 5.0 vCPU-hours."]}}